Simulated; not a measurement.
{"formula": "BaMgSi", "space_group": "P4/nmm", "property": "phonon-limited electrical resistivity", "method": {"name": "An attempt at harmonic phonons and their coupling to the electrons by linear response in r²SCAN, without spin–orbit coupling, and then at the Boltzmann equation, whose result our own script scales to the converged plasma energy", "program": "dft"}, "notes": ["The DFT code relaxed the crystal again in r²SCAN, where its volume is the same. Linear response gave its harmonic phonons and their coupling to the electrons, on a mesh that stands for a supercell 12 Å wide. The electrons' smearing of 0.4 eV, with which the phonons were calculated, can hide a weak charge-density wave. For the sums over the Fermi surface, the phonons and their coupling were interpolated onto a much denser mesh."], "caution": "Some of these results are doubtful; see the notes after them.", "structure": {"origin_choice": 2, "cell": {"a": 4.651, "c": 7.87}, "sites": [["Ba", "2c", 0.25, 0.25, 0.3381], ["Mg", "2a", 0.75, 0.25, 0], ["Si", "2c", 0.25, 0.25, 0.7976]], "relaxed_in": "r²SCAN", "starting_structure": "a measured one from the Crystallography Open Database"}, "values": {"resistivity_300K_microohm_cm": null}, "ground_state": {"method": "r²SCAN", "program": "dft", "energy_above_hull_meV_per_atom": 0, "magnetic_order": "none"}, "notes_on_the_results": {"notes": ["No value is given. It is a semimetal or a poor metal, with a plasma energy of 1.2 eV in r²SCAN, whose few carriers depend too much on the functional and the mesh.", "The run's numbers follow all the same. They may be far off.", "By the Boltzmann equation, phonons give a perfect crystal 99.3 μΩ cm at 300 K, as the inverse of its mean conductivity. It is 77.0 in the plane of a and b, and 236 along c.", "Carriers, in r²SCAN: a plasma energy of 1.20 eV, 0.08 states per eV per atom at the Fermi level, and a root mean square speed of 0.43 × 10⁶ m/s. The plasma energy is a root mean square over directions. It is 1.36 in the plane of a and b, and 0.786 along c.", "Scattering: λ = 0.13, and λ_tr = 0.13 with each collision counted by how much it turns the current. Half of λ_tr comes from phonons under 22.0 meV. The lifetime, by Drude's formula, is 34.3 fs.", "In μΩ cm, the resistivity is 1207 λ_tr over the square of the plasma energy in eV, times 0.95 for how fully 300 K excites the phonons, and times 0.94 for the rest: the current favours the states that scatter least, and the bands change within kT of the Fermi level. With only the temperature and the phonons' excitation changed, as in Ziman's formula, it rises by 0.369% per K at 300 K, and falls to 14.6 μΩ cm at 77 K, where that formula errs high. Half of the resistivity at 77 K comes from phonons under 9.5 meV.", "The mean free path, weighted by the current, is 15.7 nm. A square wire 8 nm wide along a, the best of three directions at right angles, would have 227 μΩ cm, if its walls scatter every electron diffusely. Wires in other directions may differ: in our two tests on cubic metals, they gave up to 7% more in NiAl, and about twice as much in ReO₃.", "By Drude's formula, the resistivity is scaled from the plasma energy on the Fermi surface's mesh to the converged one. The mean free path isn't scaled, and its change with the mesh isn't given. With an eighth of the points on the mesh for the Fermi surface, the resistivity comes out 6% lower, and changes by up to 6% along single directions, and the wire's differs by 1%. That is usually mostly the coarser mesh's own error, and no error bar. The full mesh's density of states is within 3% of the converged one. The phonons' own mesh wasn't refined. At q = (0, 0, 0.5), q = (0.5, 0, 0.5) and q = (0.5, 0.5, 0.5) in the reciprocal axes of the cell that is given, where a distortion would double the primitive cell, the phonons are merely interpolated, so an instability there could be missed.", "The remaining notes are on the crystal's structure and ground state.", "Learned potentials relaxed some other structures of this formula and put them higher, and DFT didn't calculate them, so one may still be lower."], "on_the_method": {"known_error": "In our tests it gave 0.35 to 1.6 times the measured resistivities of 37 compounds, and typically 0.85 times. Those runs had passed the checks that this one failed."}}, "run_times": {"this_property": ["r²SCAN single point, 2 runs (6 atoms): 5 s (75 k-points) and 7 s (512 k-points) on 4 vCPUs (AMD EPYC).", "r²SCAN relaxation (6 atoms, 216 k-points, 2 steps): 6 s on 4 vCPUs (AMD EPYC).", "r²SCAN DFPT electron–phonon coupling with its ground state, Boltzmann resistivity and Eliashberg equations (6 atoms, 216 k-points, 8-point q-mesh, 4,096-point fine k- and q-mesh): 38 min on 32 vCPUs (Intel Xeon).", "Together these used 20 vCPU-hours."]}}